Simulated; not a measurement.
{"material": "amorphous Hf₀.₉B₀.₁O₁.₉₅ on Si", "family": "amorphous insulators on silicon, germanium and other cubic channels", "design": {"channel": "Si", "host": "Hf", "guest": "B", "share": 0.1, "nitrogen": 0}, "what": "one cell of amorphous Hf₀.₉B₀.₁O₁.₉₅", "formula": "Hf31B4O68", "method": "Quenched from the melt with the learned potential PET-MAD, which also gave the vibrations, and relaxed with its cell in r²SCAN (our DFT code). The gap with vibrations is from one snapshot, so its difference from the gap at rest is noisy. A gap is at Γ. It passes over one filled level for every 20 anions, and up to as many empty ones that are spread over fewer than ten atoms. The optical permittivity is from r²SCAN in VASP.", "check_against_measurements": {"summary": "This method failed its check, against internal photoemission from one group on 12 channels and photoemission from seven groups on silicon. Between channels, a change in the insulator's conduction edge over the channel's valence edge was 0.68 eV off (root mean square), where 0.5 was allowed and predicting no change gives 0.70. A change of insulator was 0.69 eV off for electrons, against 0.64, and 0.87 for holes, against 0.92. Without silica, both were about twice as far off as predicting no change. Against internal photoemission, the conduction edges of insulators other than silica lay 0.5 eV too low on silicon, on average, and 0.5 eV too high on germanium. Barriers for holes were 0.7 eV too high on average, and Al₂O₃'s and HfO₂'s on silicon 0.9 to 2.3 eV too high. Nine of the alloy channels weren't compared, SiGe among them. The channel's gap, which the barrier for electrons subtracts, is unchecked, as are the density, the permittivity and the bonds.", "properties": {}}, "caveats": ["By our own rule, a cell is partly crystallised if its cations' strongest Bragg peak is over half a perfect crystal's. Glassy ones have 0.15 to 0.4 of it, and some lie between.", "The hybrid's gaps of these glasses can miss those of real films by about 2 eV either way. Silica's is 9.9 eV against a measured 8.9 (Afanas'ev and Stesmans, 2000)."], "quench_ps": 13.8, "partly_crystallised": false, "density_g_cm3": 7.711, "optical_permittivity_zz": 3.575, "gap_ev": {"r2scan": 4.539, "hse06": 5.602, "dielectric_dependent_pbe0": 6.644, "dielectric_dependent_pbe0_with_vibrations": 6.328}, "cations": {"B": {"anions_around": 3.0, "median_bond_angstrom": 1.38}, "Hf": {"anions_around": 6.516, "median_bond_angstrom": 2.098}}, "largest_force_left_ev_angstrom": 0.045, "structure_from_learned_potential": {"lattice_angstrom": [[11.244, 0.0, 0.0], [0.0, 11.244, 0.0], [0.0, 0.0, 11.244]], "sites_fractional": [["B", 0.2402, 0.2996, 0.1732], ["Hf", 0.4884, 0.0778, 0.6666], ["O", 0.5666, 0.7586, 0.4588], ["O", 0.2738, 0.9252, 0.4685], ["O", 0.353, 0.8286, 0.9299], ["O", 0.3905, 0.6611, 0.6267], ["O", 0.1866, 0.0419, 0.2617], ["Hf", 0.8049, 0.3988, 0.2997], ["O", 0.1775, 0.507, 0.4397], ["O", 0.5094, 0.2616, 0.6482], ["B", 0.7535, 0.4336, 0.8247], ["O", 0.4606, 0.2051, 0.402], ["Hf", 0.3724, 0.496, 0.9761], ["O", 0.3116, 0.3803, 0.1114], ["Hf", 0.7828, 0.799, 0.0058], ["Hf", 0.004, 0.9272, 0.8246], ["Hf", 0.3452, 0.031, 0.1533], ["O", 0.9054, 0.5544, 0.3058], ["O", 0.1227, 0.2907, 0.179], ["O", 0.7002, 0.4224, 0.9324], ["Hf", 0.7364, 0.7581, 0.4997], ["O", 0.8595, 0.8124, 0.8448], ["Hf", 0.8532, 0.9541, 0.3069], ["O", 0.4446, 0.437, 0.352], ["O", 0.6325, 0.7292, 0.6826], ["Hf", 0.5871, 0.0691, 0.3771], ["O", 0.2443, 0.8472, 0.164], ["O", 0.6712, 0.1707, 0.5066], ["O", 0.013, 0.4817, 0.5953], ["O", 0.7621, 0.018, 0.9833], ["O", 0.5363, 0.3847, 0.0555], ["B", 0.6421, 0.3457, 0.0069], ["O", 0.8403, 0.7731, 0.3542], ["Hf", 0.9494, 0.7078, 0.2121], ["O", 0.4932, 0.9273, 0.09], ["Hf", 0.8121, 0.0763, 0.5697], ["Hf", 0.4923, 0.7563, 0.014], ["O", 0.3837, 0.1301, 0.8158], ["O", 0.3051, 0.387, 0.5664], ["O", 0.2308, 0.0267, 0.0123], ["O", 0.1273, 0.0581, 0.7776], ["Hf", 0.2149, 0.7309, 0.0016], ["Hf", 0.359, 0.5403, 0.4735], ["O", 0.5187, 0.489, 0.5627], ["O", 0.8421, 0.8624, 0.1502], ["O", 0.153, 0.2068, 0.4336], ["Hf", 0.3016, 0.1005, 0.4199], ["O", 0.0833, 0.7539, 0.4913], ["O", 0.372, 0.6469, 0.085], ["O", 0.7246, 0.9581, 0.435], ["O", 0.8752, 0.2737, 0.1938], ["O", 0.6586, 0.0334, 0.7113], ["Hf", 0.0231, 0.205, 0.3028], ["O", 0.4002, 0.4281, 0.8079], ["Hf", 0.0176, 0.6014, 0.4495], ["Hf", 0.1271, 0.358, 0.5282], ["O", 0.9063, 0.05, 0.7289], ["O", 0.4289, 0.0062, 0.3072], ["O", 0.219, 0.5692, 0.9367], ["Hf", 0.7092, 0.8704, 0.7542], ["O", 0.8378, 0.6119, 0.5408], ["O", 0.9873, 0.0008, 0.9779], ["Hf", 0.3374, 0.288, 0.7134], ["O", 0.8171, 0.8767, 0.6113], ["O", 0.5053, 0.9846, 0.5155], ["O", 0.312, 0.2212, 0.2399], ["O", 0.1034, 0.6599, 0.2821], ["O", 0.3966, 0.9183, 0.7037], ["Hf", 0.2816, 0.9752, 0.8369], ["Hf", 0.4731, 0.3169, 0.218], ["Hf", 0.0892, 0.9526, 0.1232], ["O", 0.696, 0.0446, 0.2259], ["O", 0.6903, 0.2331, 0.0274], ["O", 0.6906, 0.4854, 0.7302], ["O", 0.1476, 0.2943, 0.7034], ["O", 0.736, 0.4003, 0.4724], ["O", 0.1507, 0.8328, 0.8492], ["O", 0.6357, 0.2961, 0.2956], ["O", 0.8411, 0.6336, 0.0728], ["O", 0.9209, 0.0819, 0.422], ["O", 0.8947, 0.2482, 0.6195], ["Hf", 0.1864, 0.8099, 0.3537], ["Hf", 0.5665, 0.3331, 0.4842], ["B", 0.7292, 0.6001, 0.1211], ["Hf", 0.8708, 0.1564, 0.0458], ["O", 0.3306, 0.7082, 0.4069], ["O", 0.9566, 0.0711, 0.1867], ["O", 0.0243, 0.8752, 0.281], ["O", 0.4984, 0.6163, 0.8945], ["O", 0.0473, 0.7751, 0.0625], ["O", 0.6312, 0.8359, 0.9155], ["Hf", 0.4158, 0.8199, 0.5336], ["Hf", 0.5248, 0.5812, 0.7191], ["O", 0.4746, 0.1582, 0.1102], ["O", 0.3239, 0.1393, 0.5919], ["Hf", 0.003, 0.2051, 0.7617], ["O", 0.8645, 0.4015, 0.7924], ["Hf", 0.8412, 0.4398, 0.6135], ["Hf", 0.6146, 0.0564, 0.0712], ["O", 0.7107, 0.5037, 0.1855], ["O", 0.964, 0.2343, 0.9273], ["O", 0.6485, 0.6907, 0.0959], ["O", 0.9697, 0.3464, 0.3985]]}, "structure_after_r2scan": {"lattice_angstrom": [[11.214, 0.009, 0.156], [0.009, 11.053, 0.073], [0.156, 0.073, 11.581]], "sites_fractional": [["B", 0.2402, 0.316, 0.1866], ["Hf", 0.4876, 0.0758, 0.6618], ["O", 0.5633, 0.7562, 0.4633], ["O", 0.2688, 0.9282, 0.4638], ["O", 0.3598, 0.8344, 0.932], ["O", 0.3869, 0.6597, 0.6268], ["O", 0.1957, 0.0525, 0.2537], ["Hf", 0.8021, 0.3986, 0.2947], ["O", 0.1772, 0.5057, 0.4404], ["O", 0.5052, 0.2612, 0.6434], ["B", 0.7515, 0.422, 0.8171], ["O", 0.463, 0.2046, 0.4037], ["Hf", 0.3751, 0.4918, 0.9716], ["O", 0.3145, 0.385, 0.1123], ["Hf", 0.7846, 0.8157, 0.0069], ["Hf", 0.0079, 0.9335, 0.8307], ["Hf", 0.3491, 0.0061, 0.1571], ["O", 0.8988, 0.555, 0.301], ["O", 0.1232, 0.2971, 0.1802], ["O", 0.7006, 0.4201, 0.9247], ["Hf", 0.7339, 0.7592, 0.4989], ["O", 0.8631, 0.8163, 0.8478], ["Hf", 0.8554, 0.9528, 0.3082], ["O", 0.4537, 0.4448, 0.3584], ["O", 0.6349, 0.7246, 0.679], ["Hf", 0.5884, 0.0668, 0.3803], ["O", 0.2514, 0.8429, 0.1686], ["O", 0.6703, 0.1672, 0.5062], ["O", 0.0053, 0.4769, 0.5893], ["O", 0.7565, 0.0134, 0.9981], ["O", 0.5371, 0.3876, 0.0545], ["B", 0.6438, 0.3492, 0.0071], ["O", 0.8487, 0.7717, 0.3594], ["Hf", 0.95, 0.7075, 0.2107], ["O", 0.5069, 0.9226, 0.09], ["Hf", 0.8134, 0.0736, 0.5681], ["Hf", 0.5001, 0.753, 0.0052], ["O", 0.3829, 0.1323, 0.8093], ["O", 0.3017, 0.3863, 0.5663], ["O", 0.2355, 0.0245, 0.017], ["O", 0.1269, 0.0662, 0.79], ["Hf", 0.2205, 0.7298, 0.0007], ["Hf", 0.3589, 0.5407, 0.4769], ["O", 0.5182, 0.4879, 0.5644], ["O", 0.8438, 0.8606, 0.1569], ["O", 0.1432, 0.1999, 0.4376], ["Hf", 0.3012, 0.1069, 0.4192], ["O", 0.0796, 0.7489, 0.4895], ["O", 0.3755, 0.6434, 0.0769], ["O", 0.7237, 0.9517, 0.4355], ["O", 0.8768, 0.2746, 0.193], ["O", 0.6573, 0.0254, 0.7043], ["Hf", 0.025, 0.2072, 0.3029], ["O", 0.3979, 0.4263, 0.8039], ["Hf", 0.0112, 0.5971, 0.4428], ["Hf", 0.1247, 0.3548, 0.5276], ["O", 0.9063, 0.0513, 0.7301], ["O", 0.4324, 0.0063, 0.3077], ["O", 0.222, 0.5687, 0.9356], ["Hf", 0.7159, 0.8622, 0.7501], ["O", 0.833, 0.6078, 0.5343], ["O", 0.9824, 0.9947, 0.9855], ["Hf", 0.3312, 0.2869, 0.7099], ["O", 0.8219, 0.8743, 0.6073], ["O", 0.5012, 0.9833, 0.515], ["O", 0.3056, 0.2628, 0.2738], ["O", 0.1014, 0.6573, 0.2856], ["O", 0.3877, 0.9183, 0.7012], ["Hf", 0.2818, 0.9787, 0.8403], ["Hf", 0.4719, 0.325, 0.2227], ["Hf", 0.0931, 0.9557, 0.1236], ["O", 0.6996, 0.0476, 0.2333], ["O", 0.6928, 0.2364, 0.034], ["O", 0.6915, 0.4786, 0.7268], ["O", 0.1391, 0.2939, 0.6997], ["O", 0.7336, 0.4001, 0.4662], ["O", 0.1531, 0.8342, 0.8552], ["O", 0.6352, 0.2959, 0.2946], ["O", 0.848, 0.6406, 0.0722], ["O", 0.9186, 0.0812, 0.4184], ["O", 0.8927, 0.2438, 0.6084], ["Hf", 0.1831, 0.8065, 0.3578], ["Hf", 0.5647, 0.3333, 0.482], ["B", 0.7354, 0.6022, 0.1145], ["Hf", 0.8733, 0.1562, 0.0518], ["O", 0.3295, 0.7091, 0.4104], ["O", 0.9619, 0.0733, 0.1877], ["O", 0.03, 0.8784, 0.2794], ["O", 0.5003, 0.6139, 0.8878], ["O", 0.0577, 0.7754, 0.0697], ["O", 0.6366, 0.8325, 0.9074], ["Hf", 0.4091, 0.8211, 0.5335], ["Hf", 0.5204, 0.5771, 0.7154], ["O", 0.4639, 0.16, 0.1267], ["O", 0.3217, 0.1404, 0.5883], ["Hf", 0.9875, 0.2159, 0.7615], ["O", 0.8594, 0.3771, 0.7808], ["Hf", 0.8334, 0.4334, 0.6036], ["Hf", 0.6135, 0.0678, 0.0893], ["O", 0.7139, 0.5015, 0.1751], ["O", 0.9609, 0.2315, 0.9294], ["O", 0.6524, 0.6929, 0.0895], ["O", 0.9676, 0.3503, 0.3932]]}, "run_times": ["r²SCAN and HSE06 on the channel's crystal in our DFT code (8 atoms): 26 s on 16 vCPUs (Intel Xeon).", "melt, quench and vibrations of the glass with PET-MAD, 6 runs (103 atoms): 1,745 to 2,161 s each on 4 vCPUs (AMD EPYC).", "r²SCAN relaxation of the glass in our DFT code, 6 runs (103 atoms): 133 to 695 s each on 16 vCPUs (AMD EPYC, Intel Xeon).", "levels of the glass in our DFT code, once with HSE06 and twice with dielectric-dependent PBE0, 6 runs (103 atoms): 471 to 980 s each on 16 vCPUs (AMD EPYC).", "melt and quench of the insulator on the channel with PET-MAD, 10 runs (216 atoms): 718 to 1,140 s each on 16 vCPUs (Intel Xeon).", "r²SCAN relaxation of the stack in our DFT code, 10 runs (216 atoms): 165 to 324 s each on 16 vCPUs (AMD EPYC, Intel Xeon)."]}